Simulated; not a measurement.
{"material": "amorphous SiO₂/largely crystalline HfO₂ with an oxide layer of 75% Mo and 25% Pb", "family": "dipole layers between amorphous silica and largely crystalline hafnia", "design": {"dopant": "Mo", "codopant": "Pb", "share": 25}, "added_cations_1e14_per_cm2": {"Mo": 5.44, "Pb": 1.81}, "method": "Learned potentials made this structure. NEP89 quenched the two films, and PET-MAD relaxed them, and then, with every mass set to 25 u, melted the middle of the stack at 5000 K, held it at 3200 K for 4.5 ps, cooled it to 1400 K in 9 ps and then to 100 K, and relaxed it. r²SCAN at 500 eV (PAW, Γ point, dipole correction) then relaxed it for up to 12 steps, towards 0.12 eV/Å. Atoms tagged 0 stayed where the potentials put them, and those tagged 2 moved as one body. The undoped stacks' and crystalline oxides' values were calculated beforehand in the DFT code, with the same PAW files. A threshold shift is the vacuum step of a blank, which is the same stack with a layer of HfO₂, less this stack's.", "check_against_measurements": "This method missed its check: for six elements, differences between mean shifts were 0.32 V off, where 0.25 was allowed and predicting no change gives 0.44. That supports a large change's direction, and not its size. The other quantities are unchecked. No measured shift was compared for Mo. No measured shift was compared for Pb.", "limits": "There is no silicon channel, gate metal or fixed charge, and the layer was put at the interface by hand. The potentials have no explicit long-range electrostatics. PET-MAD's energies favour large dipoles more than r²SCAN's do, so it probably exaggerates differences between layers. The slab's free faces can set its gap. The melt's height is fixed by an assumed volume for each oxide, which the added thickness mostly repeats.", "note": "This is one small glass. Its step scatters from glass to glass by 0.6 to 1.2 V, depending on the layer, so only the mean of many is a prediction. A state's shares are as the DFT code divides it among the atoms, and another division would give other shares.", "zero_of_the_shifts": "The blank only adds HfO₂ to HfO₂, which should shift nothing, yet its vacuum step lies 0.26 ± 0.05 V from that of the stack with no layer, for an unknown cause. So the zero of these shifts is unsure by about that much, and those from the blank were mostly more negative than the measured ones.", "threshold_shift_of_all_cells_V": {"mean": -0.467, "standard_error": 0.072, "cells": 124, "mean_from_the_stack_with_no_layer": -0.209}, "r2SCAN": {"vacuum_step_hafnia_less_silica_eV": -0.817, "slab_gap_eV": 2.122, "highest_filled_state_shares": {"Si": 0.0, "O": 0.95, "Hf": 0.05, "Mo": 0.0, "Pb": 0.0}, "lowest_empty_state_shares": {"Si": 0.0, "O": 0.38, "Hf": 0.04, "Mo": 0.58, "Pb": 0.01}, "threshold_shift_V": -1.265, "largest_force_left_eV_per_angstrom": 0.755, "dopants": {"Mo": {"effective_coordination_number": 4.21, "oxygen_bond_angstrom": 1.812, "share_of_its_oxygens_on_Si": 0.19, "share_of_its_oxygens_on_Hf": 0.59}, "Pb": {"effective_coordination_number": 2.9, "oxygen_bond_angstrom": 2.283, "share_of_its_oxygens_on_Si": 0.33, "share_of_its_oxygens_on_Hf": 0.5}}, "Si_O_Si_bridges": 44, "oxygens_on_one_Si": 8, "O_O_bonds": 0}, "structure_from_the_learned_potentials": {"cell_angstrom": [10.5, 10.5, 31.0], "elements": "Si Si Si O O Si O Si O O O O O Si O Si O Si O O O Si O O Si O O O O O Si Si Si O Si Si O Si O O O O Si O Si O O O O O Si Si O O O Si Si O O O Si O O Si O O O O O O O O Hf O O O Hf O O O O O O O O O O O Hf Hf O O O O Hf O Hf Hf Hf Hf Hf O O O O Hf O Hf O Hf Hf O O O O Hf O O Hf O Hf Hf Hf O O Hf Hf O Hf Hf O O O O Hf O O O O O O O O O O O O O Mo O O O O Pb O Mo Mo O Mo O O O O Mo O Pb O O Mo O O O", "tags": "1000001001111010101000100000111111001100000110100011111111101111011010001222122122122221111112211121212112121222112111222112211122122121112212211111111111111111111111111111", "positions_angstrom": [[4.766, 7.718, 11.493], [4.351, 6.326, 9.079], [2.448, 8.462, 8.23], [2.838, 4.144, 6.39], [7.627, 9.33, 5.532], [5.653, 1.527, 7.979], [5.125, 0.801, 9.297], [7.677, 0.293, 6.226], [6.146, 0.677, 6.66], [2.163, 4.591, 12.997], [9.741, 5.422, 17.415], [4.024, 6.52, 10.667], [3.763, 8.395, 12.573], [7.079, 5.138, 6.332], [8.425, 10.238, 11.96], [1.261, 4.443, 6.64], [2.371, 4.118, 10.466], [0.442, 7.311, 6.58], [5.128, 8.948, 10.483], [1.574, 8.473, 6.846], [0.241, 3.421, 5.838], [9.214, 2.897, 6.155], [8.676, 6.5, 12.735], [8.537, 1.519, 5.496], [8.112, 7.9, 6.162], [5.745, 7.101, 8.92], [7.882, 7.853, 7.783], [10.353, 6.924, 8.031], [0.135, 3.813, 11.071], [0.483, 10.448, 11.376], [0.107, 7.553, 9.523], [9.51, 10.16, 10.75], [7.394, 6.192, 11.774], [0.453, 6.179, 10.305], [7.291, 6.694, 8.772], [4.309, 4.074, 7.068], [7.457, 0.076, 14.323], [8.452, 0.759, 13.234], [3.362, 9.729, 8.578], [4.557, 2.524, 7.381], [8.149, 4.062, 5.771], [8.451, 0.153, 7.644], [8.473, 1.536, 8.513], [9.53, 8.657, 10.096], [4.22, 10.155, 9.911], [7.405, 5.312, 7.924], [1.459, 8.428, 9.498], [3.285, 7.091, 8.144], [7.002, 2.208, 8.582], [9.685, 7.836, 5.728], [5.944, 0.503, 14.768], [1.604, 3.618, 11.849], [7.901, 6.435, 10.243], [1.186, 2.984, 17.218], [7.817, 2.244, 12.995], [0.906, 0.699, 12.738], [3.552, 9.993, 12.764], [9.152, 0.974, 9.863], [2.109, 10.347, 13.474], [4.376, 4.826, 8.503], [3.251, 4.924, 14.164], [6.154, 7.179, 12.128], [1.616, 2.136, 12.496], [0.922, 4.67, 9.862], [0.984, 4.418, 8.259], [3.468, 0.172, 11.271], [4.75, 10.457, 13.763], [9.368, 2.627, 7.753], [10.052, 0.863, 13.65], [7.318, 6.586, 5.598], [1.026, 5.926, 6.002], [5.529, 4.662, 6.143], [0.588, 9.842, 21.238], [3.783, 6.364, 23.682], [6.271, 1.118, 25.441], [3.784, 9.864, 23.684], [5.854, 3.002, 21.093], [6.313, 6.364, 23.484], [1.066, 6.36, 23.505], [7.122, 6.486, 19.41], [6.27, 4.616, 25.438], [3.471, 1.11, 25.502], [7.527, 7.927, 21.653], [8.71, 8.112, 25.504], [1.025, 4.611, 25.461], [6.27, 8.121, 25.434], [9.04, 2.857, 23.69], [8.268, 8.571, 17.814], [7.053, 10.209, 21.53], [3.804, 8.445, 20.414], [3.456, 6.463, 14.426], [1.351, 5.47, 19.166], [9.052, 7.448, 15.576], [6.312, 9.871, 23.48], [2.322, 6.361, 25.085], [5.543, 7.532, 17.228], [0.862, 6.246, 20.991], [1.517, 5.162, 17.29], [10.158, 1.109, 23.984], [9.026, 3.041, 21.149], [7.563, 9.862, 25.069], [5.015, 8.114, 21.91], [1.067, 9.862, 23.504], [10.376, 4.41, 21.875], [4.659, 6.684, 19.92], [2.322, 2.86, 25.084], [5.448, 1.478, 19.264], [10.155, 4.609, 23.987], [0.225, 9.72, 16.53], [7.563, 6.362, 25.071], [2.322, 9.861, 25.085], [9.04, 9.86, 23.688], [0.03, 1.28, 21.892], [3.371, 2.444, 20.642], [6.315, 2.86, 23.482], [1.738, 3.205, 21.592], [9.423, 6.14, 19.994], [5.054, 4.66, 21.934], [7.563, 2.858, 25.071], [3.47, 8.111, 25.501], [4.902, 4.614, 23.965], [5.256, 5.687, 18.292], [6.22, 6.316, 21.359], [1.067, 2.856, 23.502], [3.786, 2.863, 23.686], [8.61, 8.098, 19.986], [6.267, 9.215, 17.784], [1.038, 7.08, 16.613], [4.9, 8.115, 23.963], [4.903, 1.114, 23.964], [1.964, 7.959, 20.748], [1.026, 8.113, 25.462], [8.709, 4.608, 25.502], [5.533, 4.084, 19.411], [10.156, 8.112, 23.987], [9.498, 1.396, 17.872], [4.326, 9.618, 18.812], [10.264, 8.013, 21.773], [1.027, 1.113, 25.462], [8.713, 1.108, 25.503], [2.331, 4.972, 21.572], [9.04, 6.361, 23.692], [3.469, 4.613, 25.5], [0.441, 2.819, 19.922], [5.77, 2.123, 14.675], [7.514, 4.336, 21.376], [7.088, 5.061, 17.419], [0.895, 0.192, 19.334], [6.154, 3.251, 13.069], [6.712, 9.405, 19.748], [3.438, 5.817, 17.407], [5.346, 2.4, 11.898], [4.703, 4.255, 13.702], [2.852, 2.006, 15.782], [9.083, 9.947, 20.707], [8.438, 5.164, 18.581], [10.13, 8.237, 17.088], [2.833, 1.372, 18.151], [8.97, 5.963, 14.515], [2.713, 4.159, 15.512], [10.417, 5.084, 14.709], [5.311, 0.978, 21.793], [7.643, 4.913, 14.785], [0.531, 1.716, 18.467], [7.636, 1.654, 21.224], [3.403, 7.822, 16.072], [5.744, 10.414, 16.256], [8.63, 3.509, 19.159], [3.825, 0.95, 19.59], [10.499, 8.219, 18.837], [6.896, 4.668, 12.042], [2.931, 10.342, 20.859]]}, "structure_after_r2SCAN": {"cell_angstrom": [10.5, 10.5, 31.0], "elements": "Si Si Si O O Si O Si O O O O O Si O Si O Si O O O Si O O Si O O O O O Si Si Si O Si Si O Si O O O O Si O Si O O O O O Si Si O O O Si Si O O O Si O O Si O O O O O O O O Hf O O O Hf O O O O O O O O O O O Hf Hf O O O O Hf O Hf Hf Hf Hf Hf O O O O Hf O Hf O Hf Hf O O O O Hf O O Hf O Hf Hf Hf O O Hf Hf O Hf Hf O O O O Hf O O O O O O O O O O O O O Mo O O O O Pb O Mo Mo O Mo O O O O Mo O Pb O O Mo O O O", "tags": "1000001001111010101000100000111111001100000110100011111111101111011010001222122122122221111112211121212112121222112111222112211122122121112212211111111111111111111111111111", "positions_angstrom": [[4.703, 7.705, 11.495], [4.351, 6.326, 9.079], [2.448, 8.462, 8.23], [2.838, 4.144, 6.39], [7.627, 9.33, 5.532], [5.653, 1.527, 7.979], [5.139, 0.775, 9.282], [7.677, 0.293, 6.226], [6.146, 0.677, 6.66], [2.006, 4.206, 13.234], [8.426, 5.414, 16.947], [3.968, 6.522, 10.644], [3.671, 8.395, 12.541], [7.079, 5.138, 6.332], [8.28, 10.151, 11.923], [1.261, 4.443, 6.64], [2.322, 4.122, 10.57], [0.442, 7.311, 6.58], [5.088, 8.95, 10.506], [1.574, 8.473, 6.846], [0.241, 3.421, 5.838], [9.214, 2.897, 6.155], [8.511, 6.511, 12.807], [8.537, 1.519, 5.496], [8.112, 7.9, 6.162], [5.745, 7.101, 8.92], [7.882, 7.853, 7.783], [10.353, 6.924, 8.031], [0.06, 3.797, 11.03], [0.343, 10.265, 11.373], [0.094, 7.549, 9.518], [9.375, 10.09, 10.721], [7.337, 6.161, 11.72], [0.447, 6.179, 10.303], [7.291, 6.694, 8.772], [4.309, 4.074, 7.068], [7.243, 0.082, 14.282], [8.312, 0.676, 13.205], [3.362, 9.729, 8.578], [4.557, 2.524, 7.381], [8.149, 4.062, 5.771], [8.451, 0.153, 7.644], [8.473, 1.536, 8.513], [9.458, 8.618, 10.019], [4.205, 10.155, 9.897], [7.405, 5.312, 7.924], [1.448, 8.421, 9.49], [3.285, 7.091, 8.144], [7.002, 2.208, 8.582], [9.685, 7.836, 5.728], [5.726, 0.599, 14.638], [1.479, 3.504, 11.864], [7.92, 6.478, 10.232], [0.395, 3.402, 16.955], [7.843, 2.192, 12.898], [0.746, 0.545, 12.703], [3.428, 9.997, 12.666], [9.104, 0.951, 9.875], [1.98, 10.234, 13.407], [4.376, 4.826, 8.503], [3.35, 4.747, 14.086], [6.078, 7.114, 12.097], [1.412, 1.966, 12.35], [0.906, 4.668, 9.876], [0.984, 4.418, 8.259], [3.347, 0.162, 11.18], [4.617, 10.567, 13.563], [9.368, 2.627, 7.753], [9.92, 0.7, 13.65], [7.318, 6.586, 5.598], [1.026, 5.926, 6.002], [5.529, 4.662, 6.143], [-0.97, 9.805, 20.707], [2.119, 6.311, 23.247], [4.606, 1.065, 25.006], [2.119, 9.81, 23.249], [4.261, 2.972, 20.608], [4.648, 6.311, 23.049], [-0.599, 6.307, 23.07], [5.624, 6.388, 18.955], [4.605, 4.562, 25.004], [1.807, 1.057, 25.067], [5.916, 7.748, 21.311], [7.046, 8.059, 25.07], [-0.639, 4.558, 25.026], [4.606, 8.067, 24.999], [7.376, 2.804, 23.255], [6.903, 8.502, 17.605], [5.482, 10.241, 21.157], [2.207, 8.277, 19.953], [3.338, 6.324, 14.149], [0.026, 5.801, 18.966], [7.964, 7.543, 15.418], [4.648, 9.818, 23.045], [0.658, 6.308, 24.65], [4.195, 7.58, 16.745], [-0.701, 6.223, 20.797], [0.157, 5.462, 17.124], [8.493, 1.056, 23.55], [7.451, 3.051, 20.6], [5.899, 9.809, 24.634], [3.377, 8.039, 21.448], [-0.597, 9.809, 23.069], [8.702, 4.382, 21.465], [3.169, 6.63, 19.353], [0.658, 2.806, 24.65], [3.912, 1.459, 18.805], [8.49, 4.556, 23.552], [-1.282, 10.024, 16.403], [5.899, 6.309, 24.637], [0.658, 9.808, 24.65], [7.375, 9.807, 23.253], [-1.516, 1.327, 21.381], [1.726, 2.327, 20.135], [4.65, 2.807, 23.047], [0.118, 3.067, 21.174], [7.967, 6.132, 19.487], [3.422, 4.592, 21.468], [5.898, 2.805, 24.636], [1.806, 8.058, 25.066], [3.237, 4.56, 23.53], [3.836, 5.61, 17.703], [4.617, 6.205, 20.889], [-0.597, 2.802, 23.068], [2.121, 2.809, 23.251], [7.083, 8.023, 19.78], [4.929, 9.188, 17.5], [-0.254, 7.529, 16.697], [3.236, 8.062, 23.528], [3.238, 1.06, 23.53], [0.462, 7.91, 20.752], [-0.638, 8.06, 25.027], [7.045, 4.555, 25.068], [3.968, 4.052, 18.892], [8.492, 8.058, 23.552], [8.503, 1.99, 16.985], [2.89, 9.573, 18.417], [8.596, 7.951, 21.371], [-0.638, 1.06, 25.027], [7.048, 1.055, 25.068], [0.698, 4.821, 21.294], [7.376, 6.308, 23.258], [1.805, 4.56, 25.065], [-1.025, 3.127, 19.39], [5.733, 2.204, 14.459], [5.894, 4.298, 20.897], [5.734, 5.172, 16.84], [-0.852, 0.591, 18.978], [6.172, 3.201, 12.856], [5.218, 9.31, 19.451], [2.006, 6.022, 16.867], [5.464, 2.26, 11.675], [4.69, 4.269, 13.266], [1.94, 2.3, 15.562], [7.455, 9.936, 20.47], [7.014, 5.212, 18.066], [8.814, 8.529, 17.052], [1.292, 1.189, 17.673], [8.495, 6.012, 14.604], [3.338, 4.011, 15.565], [10.149, 5.466, 14.934], [3.67, 0.929, 21.282], [7.351, 4.74, 14.521], [-0.648, 2.021, 17.955], [6.036, 1.673, 20.783], [2.358, 7.782, 15.389], [5.233, 10.571, 16.078], [7.031, 3.544, 18.644], [2.314, 0.844, 19.151], [9.107, 8.628, 18.867], [6.951, 4.605, 11.808], [1.288, 10.224, 20.296]]}, "run_times": ["melt and quench of 2 cells with the learned potential PET-MAD, 64 runs (172 atoms): 2,298 to 9,386 s each on 4 vCPUs (AMD EPYC, Intel Xeon).", "r²SCAN relaxation, 128 runs (172 atoms): 112 to 1,208 s each on 16 vCPUs (AMD EPYC, Intel Xeon).", "HSE06 single point, 4 runs (172 atoms): 526 to 946 s each on 16 vCPUs (AMD EPYC, Intel Xeon)."]}